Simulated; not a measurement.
{"formula": "Ag2CuPdBr6", "space_group": "P1", "property": "relaxed structure and formation energy", "method": {"name": "r²SCAN+rVV10", "program": "dft"}, "notes": ["The hull is built from a list of measured and predicted phases of these elements, in the same method. Most of those were relaxed by a learned potential and then loosely by DFT, which in a few left the potential's cell as it was.", "In our tests the cohesive energies of 22 transition metals missed by 0.4 eV per atom on average, and a compound carries its elements' errors in proportion.", "A label such as Ag1 counts that element's sites, in the structure's order.", "Our list of phases has no other structure of this formula, so none was compared.", "r²SCAN binds monovalent Cu in halides too weakly against divalent Cu and the metal, by 0.3 to 0.5 eV for each Cu atom in our tests against measurement. So it makes the real CuCl, CuBr and CuI unstable, and halides with less Cu too stable.", "Its gap is called direct or indirect in the zone of the magnetic cell, which is twice as large as the crystal's primitive cell and folds its bands.", "Without a U, the gap in r²SCAN+rVV10 of a compound with moments on an open d shell can be several times too narrow.", "r²SCAN+rVV10 can choose the wrong magnetic order, or give one to a crystal that really has none."], "caution": "Some of these results are doubtful; see the notes after them.", "structure": {"cell": {"a": 6.43, "b": 6.75, "c": 7.292, "alpha": 86.42, "beta": 68.86, "gamma": 61.61}, "sites": [["Ag", "1a", 0, 0, 0], ["Ag", "1a", 0.3989, 0.392, 0.504], ["Cu", "1a", 0.7945, 0.7185, 0.5194], ["Pd", "1a", 0.2941, 0.2074, 0.0337], ["Br", "1a", 0.023, 0.3846, 0.8395], ["Br", "1a", 0.1664, 0.7269, 0.2984], ["Br", "1a", 0.4321, 0.6859, 0.7288], ["Br", "1a", 0.5523, 0.0324, 0.2386], ["Br", "1a", 0.6929, 0.0441, 0.735], ["Br", "1a", 0.9055, 0.366, 0.3328]], "relaxed_in": "r²SCAN+rVV10", "before_relaxation": {"source": "a calculated one from the Alexandria database", "space_group": "P1", "cell": {"a": 6.588, "b": 7.195, "c": 7.498, "alpha": 84.46, "beta": 66.35, "gamma": 62.93}, "sites": [["Ag", "1a", 0, 0, 0], ["Ag", "1a", 0.3804, 0.43, 0.4914], ["Cu", "1a", 0.7568, 0.7445, 0.52], ["Pd", "1a", 0.2665, 0.2331, 0.0234], ["Br", "1a", 0.0279, 0.358, 0.8151], ["Br", "1a", 0.1225, 0.7707, 0.307], ["Br", "1a", 0.4029, 0.693, 0.722], ["Br", "1a", 0.5109, 0.1112, 0.2302], ["Br", "1a", 0.662, 0.0436, 0.7343], ["Br", "1a", 0.871, 0.4233, 0.3134]]}}, "values": {"formation_energy_eV_per_atom": -0.374, "energy_above_hull_meV_per_atom": 47, "cohesive_energy_eV_per_atom": 2.75, "band_gap_eV": 0.43, "gap_is_direct": false, "least_direct_gap_eV": 0.52, "density_g_per_cm3": 5.58, "volume_Å3_per_atom": 25.74, "magnetic_order": "antiferromagnetic", "kind_of_order_is_decided_in_this_method": false, "net_moment_μB_per_formula_unit": 0.0, "dimensions_of_bonding": 3, "is_polar": true, "nearest_neighbours_Å": {"Cu–Br": 2.38, "Pd–Br": 2.44, "Ag–Br": 2.66}, "neighbours": {"Ag1": "6 Br at 2.66 to 3.26 Å and 1 Pd at 2.91 Å [distorted AgBr₆ trigonal prism]", "Ag2": "6 Br at 2.75 to 3.08 Å [AgBr₆ octahedron, uneven bonds, angles 68 to 108°]", "Cu": "6 Br (4 at 2.38 to 2.47 and 2 at 3.12 to 3.37 Å) [CuBr₆ octahedron, uneven bonds, angles 79 to 101°]", "Pd": "4 Br (1 at 2.44, 1 at 2.46 and 2 at 2.47 Å) and 1 Ag at 2.91 Å [PdBr₄ square]", "Br1 and Br4": "1 Pd at 2.46 to 2.47 Å, 2 Ag at 2.68 to 2.83 Å and 1 Cu at 3.12 to 3.37 Å", "Br2 and Br3": "1 Cu at 2.38 to 2.39 Å and 2 Ag at 2.66 to 2.93 Å", "Br5 and Br6": "1 Cu at 2.46 to 2.47 Å, 1 Pd at 2.44 to 2.47 Å (Cu–Br–Pd 117 to 119°) and 2 Ag at 2.96 to 3.26 Å"}, "shortest_distances_of_other_pairs_Å": {"Ag–Cu": 3.4}, "lowest_mixture_of_other_formulas": [{"formula": "AgBr", "space_group": "Fm-3m", "share_of_atoms": 0.4, "formation_energy_eV_per_atom": -0.436, "structure_is_from": "the Materials Project"}, {"formula": "CuBr2", "space_group": "C2/m", "share_of_atoms": 0.3, "formation_energy_eV_per_atom": -0.422, "structure_is_from": "the Materials Project"}, {"formula": "PdBr2", "space_group": "P2_1/c", "share_of_atoms": 0.3, "formation_energy_eV_per_atom": -0.4, "structure_is_by_analogy": true}], "energy_above_that_mixture_meV_per_atom": 47}, "notes_on_the_results": {"notes": ["DFT reaches this structure both by itself and after a learned potential has taken the relaxation's first steps. No distortion of lower symmetry was looked for, except any that an order of spins or orbitals brings, so the crystal may be unstable against one.", "The crystal's relaxation moved far from the starting structure.", "Through its 6 Br, Ag1 shares edges with 1 Ag, 1 Cu and 2 Pd, and corners with 4 Ag (Ag–Br–Ag 118 to 167°) and 4 Cu. Through its 6 Br, Ag2 shares edges with 1 Ag, 3 Cu and 1 Pd, and corners with 4 Ag (Ag–Br–Ag 118 to 167°) and 2 Pd. Through its 6 Br, Cu shares edges with 4 Ag, and corners with 4 Ag and 4 Pd. Through its 4 Br, Pd shares edges with 3 Ag, and corners with 2 Ag and 4 Cu.", "The formation energy is relative to fcc Ag, fcc Cu, fcc Pd (ferromagnetic in r²SCAN+rVV10, unlike the real metal; the moments lower that metal by about 10 meV per Pd atom) and solid Br₂.", "The magnetic order is undecided, since the lowest states are too close to rank with confidence.", "The gap depends on the order: in r²SCAN+rVV10 and on the same k-points, another state, with a net moment of 1.0 μB per formula unit, has a gap that is 0.08 eV narrower."], "on_the_method": {"known_error": "On compounds with a large volume per atom in our tests, it missed measured formation enthalpies by 0.06 eV per atom and volumes by 1.7% on average. Its competing phases and elements may have used any of our builds. Put on one zero, their energies agreed within 0.13 meV per atom in nine of ten, but about one magnetic run in fifty ended in another state."}}, "run_times": {"relaxation_and_ground_state": ["The learned potential PET-MAD, first guess at the structure, which DFT may not use (10 atoms): 15 s on 4 vCPUs (AMD EPYC).", "r²SCAN+rVV10 single point, 24 runs (spin-polarised): from 8 s (10 atoms, 48 k-points, light settings) to 63 s (20 atoms, 90 k-points) on 16 vCPUs, summing to 9.3 min.", "r²SCAN+rVV10 single point (10 atoms, 48 k-points, light settings): 19 s on 4 vCPUs (Intel Xeon).", "r²SCAN+rVV10 relaxation, 4 runs (10 atoms, spin-polarised): from 14 s (36 k-points, 6 steps) to 43 s (80 k-points, 8 steps) on 16 vCPUs, summing to 93 s.", "r²SCAN+rVV10 single point with band energies, 4 runs (20 atoms, 90 k-points, spin-polarised): from 54 s (bands at 15 k-points) to 2.1 min (bands at 45 k-points) on 16 vCPUs, summing to 6.0 min.", "Together these used 4.5 vCPU-hours."]}}